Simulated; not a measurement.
{"formula": "BaSr2Ga2Sn2", "space_group": "Immm", "property": "optical response and colour of a metal", "method": {"name": "r²SCAN", "program": "dft", "known_error": "In our tests on 21 metals, its reflectance near 633 nm missed the measured one by 4 percentage points in the median, but by 19 to 28 in copper, TiN and AuAl₂, and in an earlier test by 38 in VN."}, "notes": ["The spectrum is that of independent particles, without local fields or spin–orbit coupling. The free electrons' damping isn't calculated, but taken as 0.1 eV. The transitions between bands are smeared by 0.1 eV, and their lifetimes, which would smooth peaks and dips, are left out.", "A reflectance is a flat surface's at normal incidence, and the colour is that of its mirror reflection in daylight. They and ε are means over polarisations. The film is free-standing and has that mean ε, and the sunlight is AM1.5G. The sphere is far smaller than the wavelength, and a value for a range is a mean over photon energy.", "The lowest plasmon is taken as the first energy at which ε₁ rises through zero with an ε₂ under 2, or under 5 if that zero is sharp. The strongest peak of energy loss can lie far higher."], "values": {"unscreened_plasma_energy_of_free_electrons_eV": 2.31, "least_unscreened_plasma_energy_over_polarisations_eV": 1.03, "polarisation_of_plasmon_and_onset": "along a", "lowest_plasmon_eV": 0.62, "interband_onset_eV": 0.66, "width_of_clear_window_above_plasmon_eV": 0.04, "reflectance_percent": {"450 nm": 46, "550 nm": 46, "633 nm": 42, "650 nm": 42}, "permittivity_at_633_nm": {"ε1": 10, "ε2": 15}, "interband_ε2": {"0.5 eV": 2.9, "0.75 eV": 4.8, "1 eV": 9.4, "1.25 eV": 12, "1.5 eV": 13, "2 eV": 15, "3 eV": 11, "5 eV": 6.4}, "colour_CIELAB": {"L*": 73, "a*": -3, "b*": -1, "C*": 3}, "sunlight_absorbed_by_an_opaque_piece_percent": 57, "daylight_through_a_10_nm_film_percent": 25, "width_of_hyperbolic_range_eV": 0.43, "absorption_of_a_small_sphere_in_water_um2_per_um3": {"400 to 700 nm": 13, "700 to 1350 nm": 3.9}, "mean_interband_ε2_from_800_to_2500_nm": 8.7}, "structure": {"cell": {"a": 4.502, "b": 5.08, "c": 19.744}, "sites": [["Ba", "2a", 0, 0, 0], ["Sr", "4j", 0.5, 0, 0.1811], ["Ga", "4i", 0, 0, 0.4377], ["Sn", "4j", 0.5, 0, 0.3587]], "relaxed_in": "r²SCAN", "starting_structure": "a calculated one from the Open Quantum Materials Database"}, "ground_state": {"method": "r²SCAN", "program": "dft", "energy_above_hull_meV_per_atom": 0, "magnetic_order": "none"}, "notes_on_the_results": {"notes": ["The free electrons' plasma energy is 2.31 eV (2.9 along a, 2.6 along b and 1.0 along c). The plasmon is given for light polarised along a, where the crystal conducts best. With the transitions between bands, the lowest plasmon lies at 0.62 eV, where that polarisation's ε₁ rises through zero and ε₂, with the free electrons' part, is 4.3. With such a loss a zero counts only if its width is under a fifth of its energy, and this one's width is 0.11 eV, which depends on the assumed damping. By axis, the lowest plasmons are: 0.62 eV along a, none under 8 eV (a zero at 0.85 eV is too damped) along b and none under 8 eV (a zero at 0.19 eV is too damped) along c.", "Up to 8 eV, the mean ε₂ of the transitions between bands has a local peak of 19 at 2.3 eV. For light polarised along a, the ε₂ of the transitions between bands first reaches 1 at 0.66 eV. It stays under 1 from the plasmon up to 0.66 eV, which is a clear window of 0.04 eV, less than the transitions are smeared by.", "At 633 nm, by axis, ε is 12 + 18i along a, 6.7 + 7.4i along b and 12 + 18i along c. Depending on the polarisation, it reflects 47% along a, 31% along b and 47% along c, a contrast of 16 points.", "Between 0.5 and 5 eV, a small sphere of it in water absorbs with its most prominent peak at 0.76 eV, where its cross-section for each volume is 8.2 μm² per μm³ and ε is −2.9 + 3.6i for the polarisation that absorbs most. By 5 eV that cross-section has risen further, to 82. The sphere's plasmon needs ε₁ near −3.5 and a small ε₂.", "From 0.3 eV, the lowest energy that is looked at, to 0.73 eV the crystal is hyperbolic: ε₁ is negative for one polarisation and positive for another, and in both larger in size than ε₂. The loss matters least at 0.35 eV, where ε is −43 + 19i along a, −43 + 29i along b and 17 + 2.9i along c. Its upper end is set by the negative ε₁, and just beyond it ε is −3.7 + 3.8i along b."]}, "run_times": {"this_property": ["r²SCAN single point with independent-particle optics (7 atoms, 320 k-points, 160-point k-mesh for the optics, 119 bands, k·p interpolation between the k-points): 1.8 min on 4 vCPUs (AMD EPYC)."]}}